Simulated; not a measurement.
{"formula": "In2Se5", "space_group": "C2/m", "property": "large polarons", "method": {"name": "r²SCAN+rVV10, by Fröhlich's model and Feynman's solution of it, from the band masses, the Born charges and the vibrations at Γ, with the response to a field in r²SCAN", "program": "dft", "known_error": "In our tests on six simple semiconductors and halides, the electrons' coupling lay within 20% of the value that follows from measurements in five (listed by Devreese, arXiv:cond-mat/0004497) and was half of it in CuCl (whose measured phonon we took from memory), and holes, edges of d or f bands and compounds of Pb, Bi or Po weren't tested."}, "notes": ["Spin–orbit coupling is left out. Where an edge is made of the levels of In or Se, other than s levels, it can change that carrier's mass severalfold, and the other values change with the mass.", "Masses are in electron masses, at the polar phonons' energy from each band edge, and α is the Fröhlich coupling. The model leaves out short-range forces, which can trap a carrier whatever its α.", "Here k is in the reciprocal vectors of the cell that is given."], "caution": "Some of these results are doubtful; see the notes after them.", "structure": {"cell": {"a": 12.684, "b": 3.935, "c": 9.192, "beta": 123.75}, "sites": [["In", "4i", 0.3883, 0, 0.6129], ["Se", "2a", 0, 0, 0], ["Se", "4i", 0.1761, 0, 0.6113], ["Se", "4i", 0.4022, 0, 0.0926]], "relaxed_in": "r²SCAN+rVV10", "starting_structure": "a calculated one from the Open Quantum Materials Database"}, "values": {"electron_frohlich_coupling": null, "electron_polaron_binding_meV": null, "electron_polaron_mass_m_e": null, "hole_frohlich_coupling": null, "hole_polaron_binding_meV": null, "hole_polaron_mass_m_e": null, "mean_longitudinal_polar_phonon_meV": null}, "ground_state": {"method": "r²SCAN+rVV10", "program": "dft", "energy_above_hull_meV_per_atom": 55, "magnetic_order": "none"}, "notes_on_the_results": {"notes": ["A vibration at Γ is imaginary, at 96i cm⁻¹, so the crystal would distort. That vibration's kinetic energy is 100% Se.", "ε∞ is 9.37. What follows is for the undistorted crystal, and leaves out any vibration that stays imaginary with the long wave's own field. By the others, 1/ε∞ − 1/ε₀, as a mean over directions, is 0.219, which is over 1/ε∞, as it can be only in an unstable crystal. The longitudinal polar modes that screen most lie between 1 and 23 meV. One mean stands for them only roughly. Of all this, only ε∞ counts as a value.", "Electrons, at a point near k = (0.48, 0, −0.31): the conductivity mass is 0.21, and α uses ⟨√m⟩² = 0.22. Summed over the polar modes, α is 6.03, and with a mean phonon of 5 meV the length √(ħ/2mω) is 58.8 Å. The polaron is bound by 33.1 meV, and its mass is 3.0. With the band's anisotropy, the coupling is taken to add to the polaron's mass as α = 6.99 would in a round band. The polaron's binding and mass are unsure, since so strongly coupled a carrier may well trap itself and hop, which a large polaron's model doesn't describe. None of these numbers for the electrons counts as a value, since the crystal would distort.", "Holes, at a point near k = (0.2, 0, 0.4): the conductivity mass is 1.0, and α uses ⟨√m⟩² = 1.1. Summed over the polar modes, α is 13.11, and with a mean phonon of 5 meV the length √(ħ/2mω) is 26.8 Å. The polaron is bound by 104 meV, and its mass is 880. With the band's anisotropy, the coupling is taken to add to the polaron's mass as α = 15.31 would in a round band. By direction and band, the masses run from about 0.65 to 2.1 or more, so one mass stands for them only roughly. The polaron's binding and mass are unsure, since so strongly coupled a carrier may well trap itself and hop, which a large polaron's model doesn't describe. None of these numbers for the holes counts as a value, since the crystal would distort.", "With so narrow a calculated gap, ε∞ and a light band's mass can be far off, and the polarons' values with them.", "The remaining notes are on the crystal's structure and ground state.", "Another structure of this formula, one built by analogy with a form of In₂Te₅, in space group Cc, lies 36 meV per atom below the crystal.", "At its size, the gap in r²SCAN+rVV10 is typically 20 to 40% too narrow, by our tests, and can be under half the real one."]}, "run_times": {"this_property": ["r²SCAN+rVV10 finite-difference Γ-point phonons with their ground state (7 atoms, 120 k-points): 75 s on 16 vCPUs (Intel Xeon).", "r²SCAN DFPT permittivity and Born charges with their ground state (7 atoms, 120 k-points, further k-points of its own for the field's response): 2.8 min on 4 vCPUs (Intel Xeon Platinum 8488C).", "r²SCAN+rVV10 single point with band energies, 2 runs (7 atoms, 60 k-points): 6 s (bands at 1 k-point) and 21 s (bands at 197 k-points) on 4 vCPUs (Intel Xeon).", "r²SCAN+rVV10 single point with band energies (7 atoms, 60 k-points, bands at 196 k-points): 8 s on 16 vCPUs (Intel Xeon).", "Together these used 35 vCPU-minutes."]}}